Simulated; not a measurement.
{"formula": "NbV6Ru5", "space_group": "Cmmm", "property": "orbital make-up of the electronic states", "method": {"name": "r²SCAN, with Löwdin's projections of the states", "program": "our DFT code", "known_error": "In our tests on 61 crystals, our DFT code and VASP agreed within 0.05 eV on a centre and 1 point on a share nine times in ten, but another choice of orbitals often changes a share by 10 to 60% of itself, and typically moves a centre by 0.1 eV, or by 0.3 for an early metal's d and 0.7 for a metal's p."}, "notes": ["Our DFT code projects the states on free atoms' orbitals, made orthogonal by Löwdin's method, and our own script averages over energy, so counts and shares are approximate.", "A shell's centre is the mean energy of the middle 80% of its filled states, over all its element's atoms, and its marks are the means around their 10% and 90% points. Its count includes its share of the bonds, so a formally empty shell has one too.", "Energies are from the Fermi level, and states are counted down to −12 eV, or −17 for Nb 4d and V 3d. A shell may have gaps between its marks, so its centre is a mean and needn't be a level. Weight in a distant band can pull a mark far out, and the centre too.", "Densities of states are of both spins, and are converged to about 5%, except beside narrow peaks and in dips. Those at the Fermi level are averaged over about 0.1 eV, so beside a steep edge they take in its tail.", "The rest of the states lies in shells that aren't named, such as most elements' outer s, or in no orbital, as between the atoms. Most metals' empty p shells aren't projected on, so their neighbours' counts and shares take in part of that weight."], "caution": "The crystal's structure or ground state is in some doubt; see the notes after the results.", "structure": {"cell": {"a": 4.254, "b": 12.801, "c": 6.021}, "sites": [["Nb", "2a", 0, 0, 0], ["V", "4l", 0, 0.5, 0.2513], ["V", "8n", 0, 0.1661, 0.2493], ["Ru", "2d", 0, 0, 0.5], ["Ru", "4i", 0, 0.3306, 0], ["Ru", "4j", 0, 0.3323, 0.5]], "relaxed_in": "r²SCAN", "starting_structure": "a calculated one from the Alexandria database"}, "values": {"filled_shells": {"Nb 4d": {"electrons_per_atom": 4.5, "centre_eV": -2.54, "lower_mark_eV": -4.8, "upper_mark_eV": -0.9}, "V 3d": {"electrons_per_atom": 3.8, "centre_eV": -2.59, "lower_mark_eV": -4.8, "upper_mark_eV": -0.5}, "Ru 4d": {"electrons_per_atom": 7.3, "centre_eV": -3.53, "lower_mark_eV": -5.1, "upper_mark_eV": -1.7}}, "states_at_the_fermi_level_per_eV_per_atom": 0.95, "mean_states_per_eV_per_atom_in_ranges_from_the_fermi_level": {"−1.5 to 0 eV": 0.66, "−0.3 to 0 eV": 0.7, "0 to 0.3 eV": 1.19, "0 to 1.5 eV": 1.74}, "shares_at_the_fermi_level_percent": {"V 3d": 72, "Ru 4d": 21, "Nb 4d": 2, "the rest": 6}, "states_at_the_fermi_level_per_eV_per_atom_of_its_element": {"Nb 4d": 0.22, "V 3d": 1.36, "Ru 4d": 0.47}}, "ground_state": {"method": "r²SCAN", "program": "our DFT code", "energy_above_hull_meV_per_atom": 52, "magnetic_order": "ferromagnetic"}, "notes_on_the_results": {"notes": ["Within 1.5 eV of the Fermi level the density of states, per eV and atom and averaged over about 0.1 eV, is highest (2.24) at +0.70 eV. Within 1.5 eV of the Fermi level it is lowest (0.37) at −0.50 eV.", "The remaining notes are on the crystal's structure and ground state.", "DFT often gives a metal weak moments that the real one lacks, so this one's may not be real."]}, "run_times": {"this_property": ["Our DFT code, r²SCAN single point with density of states (12 atoms, 486 k-points, 2,816-point k-mesh for the density of states, spin-polarised): 83 s on 16 vCPUs (AMD EPYC)."]}}